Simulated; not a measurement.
{"formula": "NdPO4", "space_group": "P2_1/c", "property": "the elastic constants, and the bulk, shear and Young's moduli", "method": {"name": "small strains, starting from the crystal as relaxed in BLYP", "program": "our DFT code", "run_in": "BLYP", "as_run": ["Our DFT code strained the relaxed crystal, in BLYP."], "in_general": "The cell is strained slightly along each independent direction, its atoms are relaxed, and the elastic constants are read from the stresses, in the ground state's own method and magnetic order. The moduli are Hill's means for a dense polycrystal at 0 K. They say how a perfect crystal gives at first, and nothing of when it yields or breaks. Our DFT code, VASP or ABINIT gives the forces and stresses, and our own scripts fit the constants to them. Outside our DFT code they also relax the atoms, and they correct VASP's stress for its cutoff.", "caveats": ["Our PAW files hold the 4f electrons of Nd in the core, as those of a trivalent ion, so its 4f moments and levels are left out unless a method treats that shell by name."]}, "notes": ["Our DFT code strained the relaxed crystal, in BLYP."], "values": {"bulk_modulus_in_GPa": 105, "shear_modulus_in_GPa": 51, "Young's_modulus_in_GPa": 131}, "structure": {"cell": {"a": 6.536, "b": 7.115, "c": 8.283, "beta": 125.71}, "sites": [["Nd", "4e", 0.1906, 0.1557, 0.2855], ["P", "4e", 0.3072, 0.6592, 0.1978], ["O", "4e", 0.1189, 0.6708, 0.6186], ["O", "4e", 0.1858, 0.5045, 0.2493], ["O", "4e", 0.3397, 0.5986, 0.0332], ["O", "4e", 0.4197, 0.2087, 0.1254]], "relaxed_in": "BLYP", "starting_structure": "a measured one from the Crystallography Open Database"}, "notes_on_the_results": {"notes": ["Elastic constants in GPa (atoms relaxed under strains of about 1%, x along a and y in the plane of a and b): C₁₁ = 219, C₁₂ = 66.7, C₁₃ = 73.0, C₂₂ = 186, C₂₃ = 67.8, C₃₃ = 146, C₄₄ = 50.2, C₅₅ = 48.0, C₆₆ = 48.0, C₁₅ = 0.3, C₂₅ = −15.1, C₃₅ = −12.4, C₄₆ = −9.4.", "A polycrystal, by Hill's mean: bulk modulus 105 GPa, shear modulus 50.7 GPa, Young's modulus 131 GPa, Poisson's ratio 0.29."]}, "run_times": {"this_calculation": ["Our DFT code, BLYP relaxation in a fixed cell for the elastic constants, 9 runs (24 atoms, 60 k-points): from 7 s (1 step) to 35 s (6 steps) on 16 vCPUs (AMD EPYC), summing to 3.6 min."]}}